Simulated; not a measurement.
{"formula": "Zr2Cr2Si2C", "space_group": "C2/m", "property": "electric field gradients and quadrupole couplings", "method": {"name": "r²SCAN", "program": "dft", "known_error": "In our tests on 74 crystals, none a known magnet or with a U, 83 quadrupole couplings lay typically 10% from the measured ones, but small ones can be far off, and in four salts with nearly degenerate d orbitals Fe's Mössbauer splittings were mostly 1.6 to 3 times too large."}, "notes": ["The gradients are for atoms at rest. Vzz is the tensor's principal value of largest size. A coupling is the size of eQVzz/h, for the isotope's tabulated quadrupole moment Q (Stone, IAEA, INDC(NDS)-0833, 2021).", "The gradients are those of the magnetic state, whose order, uneven filling of the orbitals or slight distortion can give a site a gradient or an asymmetry that the structure's symmetry forbids. Where it makes a site's atoms differ, the largest is given. An NQR line leaves out the hyperfine field of that order, which would split it.", "The remaining notes are on the crystal's structure and ground state.", "r²SCAN puts the magnetic metals Cr, Fe and Co too low in energy beside many of their compounds, so one that has been made can seem unstable, most of all where that element is among its competing phases.", "r²SCAN can give a metal moments that are too large, or that the real one lacks, and can choose the wrong order."], "caution": "Some of these results are doubtful; see the notes after them.", "structure": {"cell": {"a": 10.231, "b": 3.652, "c": 6.574, "beta": 124.7}, "sites": [["Zr", "4i", 0.4308, 0, 0.7061], ["Cr", "4i", 0.2086, 0, 0.0858], ["Si", "4i", 0.1393, 0, 0.6652], ["C", "2a", 0, 0, 0]], "relaxed_in": "r²SCAN", "starting_structure": "a calculated one from the Alexandria database"}, "values": {"sites": {"Zr": {"Vzz_1e21_V_per_m2": 1.25, "asymmetry": 0.94, "isotope": "91Zr", "quadrupole_coupling_size_MHz": 5.3, "highest_NQR_line_MHz": 1.42}, "Cr": {"Vzz_1e21_V_per_m2": 3.64, "asymmetry": 0.91, "Vzz_axis": "at 72° to its shortest bond (to C)", "isotope": "53Cr", "quadrupole_coupling_size_MHz": 13.2, "highest_NQR_line_MHz": 7.45}, "Si": {"Vzz_1e21_V_per_m2": 2.63, "asymmetry": 0.37}, "C": {"Vzz_1e21_V_per_m2": -2.9, "asymmetry": 0.45}}}, "ground_state": {"method": "r²SCAN", "program": "dft", "energy_above_hull_meV_per_atom": 68, "magnetic_order": "antiferromagnetic"}, "notes_on_the_results": {"notes": ["By Löwdin's projections, Cr's d orbitals hold 5.20 electrons, and dxy + dx²−y² − (dxz + dyz)/2 − dz² is +0.01, with z along the axis of Vzz. These counts move charge from anions to cations, so they compare only between sites with like neighbours, and to about 0.03 electron. A positive imbalance makes Vzz more positive, but uneven p orbitals, which aren't counted, often outweigh it.", "At Zr, Si and C, a coarser mesh of k-points may change the gradient by up to a quarter, or by 0.04 × 10²¹ V/m² where it is small.", "Where the asymmetry is near 1, Vzz's sign and axis say little."]}, "run_times": {"this_property": ["r²SCAN single point with electric field gradients, 2 runs (14 atoms, spin-polarised): 73 s (540 k-points) and 2.0 min (960 k-points) on 16 vCPUs (AMD EPYC).", "r²SCAN single point (14 atoms, 540 k-points, spin-polarised): 86 s on 16 vCPUs (AMD EPYC).", "Together these used 75 vCPU-minutes."]}}